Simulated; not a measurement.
{"formula": "K2Na3TlI6", "space_group": "C2/m", "property": "relaxed structure and formation energy", "method": {"name": "r²SCAN+rVV10", "program": "our DFT code"}, "notes": ["A learned potential took the relaxation's first steps, and DFT finished it. No distortion of lower symmetry was looked for, except any that an order of spins or orbitals brings, so the crystal may be unstable against one.", "The values with spin–orbit coupling rest on a further run, with no atom moved. All the others leave it out. In our tests on six compounds, our DFT code and VASP differed by 0.01 eV per atom on average in the coupling's effect on the formation energy.", "The hull is built from a list of measured and predicted phases of these elements, in the same method. Most of those were relaxed by a learned potential and then loosely by DFT, which in a few left the potential's cell as it was.", "Without spin–orbit coupling, which lowers free atoms of Tl, Pb, Bi and Po, the cohesive energy is too high.", "A label such as Na1 counts that element's sites, in the structure's order.", "The formation energy is relative to bcc K, bcc Na, hcp Tl and solid I₂.", "Our list of phases has no other structure of this formula, so none was compared.", "Without spin–orbit coupling, the gap in r²SCAN+rVV10 of a halide of Tl or Pb is typically about 10% too narrow.", "With spin–orbit coupling a gap in r²SCAN+rVV10 is usually too narrow, so it needn't be nearer the real one than the gap without."], "values": {"formation_energy_eV_per_atom": -1.409, "energy_above_hull_meV_per_atom": 12, "cohesive_energy_eV_per_atom": 2.77, "band_gap_eV": 3.68, "gap_is_direct": false, "least_direct_gap_eV": 3.85, "density_g_per_cm3": 4.11, "volume_Å3_per_atom": 37.51, "magnetic_order": "none", "formation_energy_with_spin_orbit_eV_per_atom": -1.383, "band_gap_with_spin_orbit_eV": 3.33, "least_direct_gap_with_spin_orbit_eV": 3.38, "dimensions_of_bonding": 3, "is_polar": false, "nearest_neighbours_Å": {"Na–I": 3.22, "K–I": 3.46, "Tl–I": 3.47}, "neighbours": {"K": "6 I (3 at 3.46 and 3 at 3.47 Å) [KI₆ octahedron, angles 85 to 95°]", "Na1 and Na2": "6 I at 3.22 to 3.24 Å [NaI₆ octahedron, angles 87 to 93°]", "Tl": "6 I at 3.47 Å [TlI₆ octahedron, angles 85 to 95°]", "I1": "3 Na at 3.24 Å and 3 K at 3.47 Å", "I2": "3 Na at 3.24 Å, 2 K at 3.46 Å and 1 Tl at 3.47 Å", "I3": "3 Na (1 at 3.22 and 2 at 3.23 Å), 1 K at 3.46 Å and 2 Tl at 3.47 Å"}, "lowest_mixture_of_other_formulas": [{"formula": "NaI", "space_group": "Fm-3m", "share_of_atoms": 0.5, "formation_energy_eV_per_atom": -1.472, "structure_is_from": "the Materials Project"}, {"formula": "KI", "space_group": "Fm-3m", "share_of_atoms": 0.333, "formation_energy_eV_per_atom": -1.693, "structure_is_from": "the Materials Project"}, {"formula": "TlI", "space_group": "Cmcm", "share_of_atoms": 0.167, "formation_energy_eV_per_atom": -0.724, "structure_is_from": "the Materials Project"}], "energy_above_that_mixture_meV_per_atom": 12}, "structure": {"cell": {"a": 20.758, "b": 4.695, "c": 9.549, "beta": 104.66}, "sites": [["K", "4i", 0.3342, 0, 0.1694], ["Na", "2a", 0, 0, 0], ["Na", "4i", 0.3336, 0, 0.6682], ["Tl", "2c", 0, 0, 0.5], ["I", "4i", 0.1615, 0, 0.0954], ["I", "4i", 0.1724, 0, 0.5681], ["I", "4i", 0.494, 0, 0.7647]], "relaxed_in": "r²SCAN+rVV10", "before_relaxation": {"source": "a calculated one from the Alexandria database", "space_group": "C2/m", "cell": {"a": 21.155, "b": 4.808, "c": 9.715, "beta": 104.23}, "sites": [["K", "4i", 0.3339, 0, 0.1703], ["Na", "2a", 0, 0, 0], ["Na", "4i", 0.3338, 0, 0.6692], ["Tl", "2c", 0, 0, 0.5], ["I", "4i", 0.1613, 0, 0.0948], ["I", "4i", 0.172, 0, 0.567], ["I", "4i", 0.4943, 0, 0.7641]]}}, "notes_on_the_results": {"notes": ["Through its 6 I, Na1 shares edges with 6 Na and 2 Tl, and corners with 4 Tl. Through its 6 I, Na2 shares edges with 6 Na and 2 Tl, and a corner with 1 Tl. Through its 6 I, Tl shares edges with 6 Na and 2 Tl, and corners with 6 Na. That count leaves out K.", "No moments survive from a start with parallel spins.", "The band gap is indirect, from a point near k = (1, 0.14, −0.5) to the zone-boundary point k = (0.5, 0.5, 0). The least direct gap lies at the zone-boundary point k = (1, 0, −0.5). Here k is in the reciprocal axes of the conventional cell."], "on_the_method": {"known_error": "On compounds with a large volume per atom in our tests, it missed measured formation enthalpies by 0.06 eV per atom and volumes by 1.7% on average. Its competing phases and elements may have used any of our builds. Put on one zero, their energies agreed within 0.13 meV per atom in nine of ten, but about one magnetic run in fifty ended in another state."}}, "run_times": {"relaxation_and_ground_state": ["The learned potential PET-MAD, first guess at the structure, which DFT may not use (12 atoms): 11 s on 4 vCPUs (Intel Xeon).", "Our DFT code, r²SCAN+rVV10 single point, 2 runs (12 atoms): 7 s (15 k-points) and 21 s (24 k-points, spin-polarised) on 4 vCPUs.", "Our DFT code, r²SCAN+rVV10 relaxation, 2 runs (12 atoms): 6 s (24 k-points, 5 steps) and 7 s (96 k-points, 2 steps) on 16 vCPUs (AMD EPYC).", "Our DFT code, r²SCAN+rVV10 single point with band energies, 3 runs (12 atoms, 24 k-points): from 5 s (bands at 30 k-points) to 24 s (bands at 74 k-points) on 16 vCPUs, summing to 36 s.", "Our DFT code, r²SCAN+rVV10+SOC single point with band energies, 2 runs (12 atoms, 15 k-points): 10 s (with a search for the band edges over many further k-points) and 19 s (bands at 11 k-points) on 16 vCPUs.", "Together these used 23 vCPU-minutes."]}}